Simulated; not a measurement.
{"formula": "V3Zn3C", "space_group": "Fd-3m", "property": "optical response and colour of a metal", "method": {"name": "r²SCAN", "program": "dft", "known_error": "In our tests on 21 metals, its reflectance near 633 nm missed the measured one by 4 percentage points in the median, but by 19 to 28 in copper, TiN and AuAl₂, and in an earlier test by 38 in VN."}, "notes": ["The spectrum is that of independent particles, without local fields or spin–orbit coupling. The free electrons' damping isn't calculated, but taken as 0.1 eV. The transitions between bands are smeared by 0.1 eV, and their lifetimes, which would smooth peaks and dips, are left out.", "A reflectance is a flat surface's at normal incidence, and the colour is that of its mirror reflection in daylight. They and ε are means over polarisations. The film is free-standing and has that mean ε, and the sunlight is AM1.5G. The sphere is far smaller than the wavelength, and a value for a range is a mean over photon energy. The dip is the lowest clear local minimum from 390 to 750 nm, and its place is only rough.", "The lowest plasmon is taken as the first energy at which ε₁ rises through zero with an ε₂ under 2, or under 5 if that zero is sharp. The strongest peak of energy loss can lie far higher. Over 8 eV ε₁ often grazes zero, so the plasmon can be many eV wide, and another zero could have counted. Its energy hasn't been tested against measurement."], "structure": {"origin_choice": 2, "cell": {"a": 11.089}, "sites": [["V", "48f", 0.449, 0.125, 0.125], ["Zn", "16c", 0, 0, 0], ["Zn", "32e", 0.2103, 0.2103, 0.2103], ["C", "16d", 0.5, 0.5, 0.5]], "relaxed_in": "r²SCAN", "starting_structure": "a calculated one from the Alexandria database"}, "values": {"unscreened_plasma_energy_of_free_electrons_eV": 1.43, "lowest_plasmon_eV": 16.72, "interband_onset_eV": null, "reflectance_percent": {"450 nm": 52, "550 nm": 47, "633 nm": 51, "650 nm": 52}, "permittivity_at_633_nm": {"ε1": 0.9, "ε2": 17}, "dip_in_reflectance": {"wavelength_nm": 530, "reflectance_percent": 47}, "interband_ε2": {"0.5 eV": 69, "0.75 eV": 47, "1 eV": 42, "1.25 eV": 37, "1.5 eV": 33, "2 eV": 17, "3 eV": 19, "5 eV": 11}, "colour_CIELAB": {"L*": 75, "a*": 3, "b*": -3, "C*": 5}, "sunlight_absorbed_by_an_opaque_piece_percent": 43, "daylight_through_a_10_nm_film_percent": 25, "absorption_of_a_small_sphere_in_water_um2_per_um3": {"400 to 700 nm": 12, "700 to 1350 nm": 4.3}, "mean_interband_ε2_from_800_to_2500_nm": 44}, "ground_state": {"method": "r²SCAN", "program": "dft", "energy_above_hull_meV_per_atom": 3, "magnetic_order": "none"}, "notes_on_the_results": {"notes": ["The mean ε₁ first rises through zero at 0.46 eV, but with an ε₂ of 80 that is too damped to count as a plasmon. The lowest zero that is sharp, or has little loss, is the plasmon at 16.72 eV.", "The mean ε₂ of the transitions between bands is already over 1 at 0.3 eV, the lowest energy that is looked at, so no onset is given. A clear window, in which it stays under 1 just above the plasmon, is looked for only where the plasmon lies under 5 eV.", "The absorption of a small sphere of it in water has no strong, clear peak between 0.5 and 5 eV, but rises to 44 μm² per μm³ by 5 eV. The sphere's plasmon needs ε₁ near −3.5 and a small ε₂."]}, "run_times": {"this_property": ["r²SCAN single point with independent-particle optics (28 atoms, 6×6×6 k-mesh, 327 bands, k·p interpolation between the k-points): 4.1 min on 4 vCPUs (Intel Xeon)."]}}